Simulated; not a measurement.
{"formula": "YCuSe2", "space_group": "C2/m", "property": "point defect", "of": {"defect": "interstitial Cu"}, "method": {"name": "r²SCAN supercell at one k-point, searched from several starting structures in PBEsol, corrected for its size, and set against HSE06's band edges", "program": "VASP 6.6.1, with our DFT code for the band edges and the permittivity, and pydefect 0.10.1 for the correction"}, "notes": ["Charges from +3 to −1 were calculated, in a supercell of 48 atoms whose images lie 9.6 Å apart. There, at one mean-value k-point, away from Γ, VASP relaxed nine defect structures with PBEsol, and then, with r²SCAN, the best at each charge that the defect held. A relaxation stops, often at its first step in the second functional, once it is predicted to gain under 4 meV more in the first or 8 meV in the second, and that gain is counted. One that runs out of steps may have up to 50 meV left. The size correction (after Kumagai and Oba) uses a static permittivity of 11.2 to 15.9 by axis.", "Where Cu has a partly filled d or f shell, its levels are less sure, since r²SCAN misplaces such a shell.", "Only its likeliest places were calculated, so a lower one may have been missed. Only the nearest neighbours are listed, so longer bonds may be left out.", "The remaining notes are on the crystal's structure and ground state.", "r²SCAN puts Cu's and Ag's filled d levels too high, so such a compound's gap is typically 0.6 to 1.1 eV too narrow, and can close."], "structure": {"cell": {"a": 14.556, "b": 4.07, "c": 7.088, "beta": 117.98}, "sites": [["Y", "4i", 0.2496, 0, 0.255], ["Cu", "4i", 0.0642, 0, 0.4056], ["Se", "4i", 0.1267, 0, 0.7954], ["Se", "4i", 0.3805, 0, 0.7058]], "relaxed_in": "r²SCAN", "starting_structure": "a guess, made by putting other elements into another crystal's structure, and relaxing or resizing it with learned potentials"}, "values": {"host_band_gap_eV": 1.97, "stable_charges": [1, 0], "transition_levels": [{"charges": "+1/0", "above_valence_band_eV": 1.91, "below_conduction_band_eV": 0.06, "kind": "shallow donor"}], "formation_energy_with_fermi_level_at_valence_band_top_eV": {"+1": -0.24, "0": 1.67}, "formation_energy_with_fermi_level_in_mid_gap_eV": 0.75, "growth_for_these_energies": {"favours_the_defect": "most", "chemical_potentials_from_elements_at_0_K_eV": {"Cu": 0.0}, "in_equilibrium_with": ["elemental Cu"]}}, "ground_state": {"method": "r²SCAN", "program": "our DFT code", "energy_above_hull_meV_per_atom": 3, "magnetic_order": "none"}, "notes_on_the_results": {"notes": ["Aligned by the mean electrostatic potential, HSE06's valence-band top lies 0.46 eV below r²SCAN's, and its conduction-band bottom 0.09 eV above r²SCAN's, whose gap is 1.42 eV with the supercell's settings. Unless it is said below, a deep level stays put while those edges move, so its depth changes by that edge's shift.", "The level (+1/0) is shallow: no deeper state of its electron was found by a search that began in PBEsol, and a hydrogen-like model with a calculated band mass of 0.93 free-electron masses binds it by roughly 0.063 eV.", "At a charge of +1, it has 4 Se at 2.44 to 2.48 Å.", "These energies put the crystal 3 meV per atom above its competing phases of other formulas, which is within the functional's error, so it is taken as level with them, which narrows the chemical potentials' range or fixes them.", "With the Fermi level less than 0.24 eV above the valence-band top its energy is below zero, so it would form until it had pushed the Fermi level back."], "on_the_method": {"known_error": "This sort of defect wasn't checked systematically, but donors' levels deeper than 0.1 eV were 0.4 eV from measured ones on average, and anion vacancies' 0.6 eV; formation energies were 0.5 eV off for Schottky and Frenkel pairs, nearly all in halides, and a like calculation of neutral oxygen vacancies was 0.8 eV off."}}, "run_times": {"this_property": ["Our DFT code, r²SCAN single point (8 atoms, 48 k-points): 8 s on 4 vCPUs (Intel Xeon).", "Our DFT code, HSE06 single point with band energies (8 atoms, 108 k-points, bands at 2 k-points): 66 s on 16 vCPUs (AMD EPYC).", "Our DFT code, r²SCAN single point with band energies (8 atoms, 108 k-points, bands at 4 k-points): 11 s on 4 vCPUs (Intel Xeon).", "Our DFT code, r²SCAN DFPT Γ-point phonons, permittivity and Born charges with their ground state (8 atoms, 135 k-points, further k-points of its own for the field's response): 59 s on 16 vCPUs (AMD EPYC).", "pydefect, finite-size charge corrections, 9 runs: 2 s each on 4 vCPUs, summing to 18 s.", "Its runs, timed or not, include those on the perfect crystal, and any on an element, but not those behind its hull of competing phases."]}}